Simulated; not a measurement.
{"formula": "K2AgSb3O9", "space_group": "Pn-3", "property": "point defect", "of": {"defect": "K on Ag's site"}, "method": {"name": "HSE06 supercell at one k-point, with the atoms held where r²SCAN left them after a search in PBEsol, and corrected for its size", "program": "VASP 6.6.1, with our DFT code for the band gap and the permittivities, and pydefect 0.10.1 for the correction"}, "notes": ["An electron that might trap itself beside it wasn't sought.", "The remaining notes are on the crystal's structure and ground state.", "r²SCAN puts Cu's and Ag's filled d levels too high, so such a compound's gap is typically 0.8 to 1.5 eV too narrow, and can close.", "With spin–orbit coupling a gap in r²SCAN is usually too narrow, so it needn't be nearer the real one than the gap without."], "caution": "Some of these results are doubtful; see the notes after them.", "structure": {"origin_choice": 2, "cell": {"a": 9.528}, "sites": [["K", "8e", 0.3976, 0.3976, 0.3976], ["Ag", "4b", 0, 0, 0], ["Sb", "12g", 0.0912, 0.75, 0.25], ["O", "12f", 0.612, 0.25, 0.25], ["O", "24h", 0.0393, 0.0897, 0.7506]], "relaxed_in": "r²SCAN", "starting_structure": "a guess, made by putting other elements into another crystal's structure, and relaxing or resizing it with learned potentials"}, "values": {"stable_charges": null, "transition_levels": null}, "ground_state": {"method": "r²SCAN", "program": "our DFT code", "energy_above_hull_meV_per_atom": 0, "magnetic_order": "none"}, "notes_on_the_results": {"notes": ["Charges from +2 to −2 were calculated, in a supercell of 60 atoms whose images lie 9.5 Å apart. There, at one mean-value k-point, away from Γ, VASP relaxed 15 defect structures with PBEsol, and then, with r²SCAN, the best at each charge that the defect held. A relaxation stops, often at its first step in the second functional, once it is predicted to gain under 4 meV more in the first or 8 meV in the second, and that gain is counted. One that runs out of steps may have up to 50 meV left. The size correction (after Kumagai and Oba) uses a static permittivity of 9.4.", "VASP then ran HSE06 on two of the defect's structures and on the perfect cell, with the atoms held. Those are the states that were stable in r²SCAN or might become so, and the hybrid hasn't tested any other charge. The valence-band top is the perfect cell's highest level, moved by r²SCAN's step from its k-point to the true top, and the gap of 2.9 eV is HSE06's by our DFT code. These values leave out spin–orbit coupling, which narrows the ground state's gap by 0.10 eV.", "Its levels in HSE06 aren't settled, since the study in r²SCAN, with self-interaction taken out, traps a hole on it, and the hybrid binds it less than that study does, and by under 0.6 eV if at all, on a structure from that study.", "Counting from the valence-band top, the study from r²SCAN's energies, in the same gap, has (+1/0) at 0.91 eV. That study's energy at a charge of +1 isn't plain r²SCAN's, whose self-interaction tends to spread a carrier. The trapped hole's energy is taken from its orbital, as calculated in the same structure without that carrier. Not all of that study's levels are settled.", "These further numbers aren't settled. By HSE06's own states, at +1 and 0, (+1/0) lies 0.32 eV above the valence-band top.", "The remaining notes are on the crystal's structure and ground state.", "The ground state's band edges weren't searched for again with spin–orbit coupling, so its gap with that may be too wide."], "on_the_method": {"known_error": "This sort of defect wasn't checked systematically, but donors' levels deeper than 0.1 eV were 0.3 eV from measured ones on average, and anion vacancies' 0.5 eV."}}, "run_times": {"this_property": ["Our DFT code, r²SCAN single point (60 atoms, 3×3×3 k-mesh): 11 s on 16 vCPUs (Intel Xeon).", "Our DFT code, HSE06 single point (60 atoms, 2×2×2 k-mesh): 3.0 min on 32 vCPUs (Intel Xeon).", "Our DFT code, r²SCAN single point with band energies (60 atoms, 3×3×3 k-mesh, bands at 4 k-points): 13 s on 16 vCPUs (Intel Xeon).", "Our DFT code, r²SCAN DFPT Γ-point phonons, permittivity and Born charges with their ground state (60 atoms, 3×3×3 k-mesh, further k-points of its own for the field's response): 6.6 min on 16 vCPUs (Intel Xeon).", "pydefect, finite-size charge corrections, 18 runs: 2 to 4 s each on 4 vCPUs, summing to 40 s.", "Its runs, timed or not, include those on the perfect crystal, and the semilocal search for the defect's structures."]}}